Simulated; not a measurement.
{"formula": "Pb2TeO5", "space_group": "C2/c", "property": "spin–orbit splittings at the band edges", "method": {"name": "r²SCAN with spin–orbit coupling", "program": "dft", "known_error": "In our tests on 11 semiconductors with no atom heavier than tellurium, r²SCAN's split-off energies were typically 5% under the measured ones (in Carrier and Wei, arXiv:cond-mat/0403409), while its gaps are usually too narrow, and its spin splittings have had only one test against measurement (Sakano et al., arXiv:1205.3005)."}, "notes": ["The bands, and so the gap, were made self-consistent with spin–orbit coupling, with no atom moved.", "The crystal has an inversion, which with time reversal keeps every level twofold, so no band's spins are split.", "Coordinates of k are in the reciprocal axes of the conventional cell.", "The remaining notes are on the crystal's structure and ground state.", "The gap in r²SCAN is typically 20 to 30% too narrow, by our tests.", "With spin–orbit coupling a gap in r²SCAN is usually too narrow, so it needn't be nearer the real one than the gap without."], "structure": {"cell": {"a": 13.125, "b": 5.761, "c": 7.564, "beta": 123.87}, "sites": [["Pb", "8f", 0.1587, 0.4907, 0.0026], ["Te", "4a", 0, 0, 0], ["O", "4e", 0, 0.1247, 0.25], ["O", "8f", 0.0553, 0.2978, 0.6282], ["O", "8f", 0.165, 0.1102, 0.1304]], "relaxed_in": "r²SCAN", "starting_structure": "a measured one from the Crystallography Open Database"}, "values": {"r²SCAN_gap_without_the_coupling_eV": 2.7, "r²SCAN_gap_with_the_coupling_eV": 2.57, "valence_top_at": "near k = (0.22, 0.01, 0.43)", "conduction_bottom_at": "near k = (1, 0.32, 0)", "valence_spin_splitting_meV": 0, "valence_spin_splitting_coefficient_α_eV_Å": 0, "conduction_spin_splitting_meV": 0, "conduction_spin_splitting_coefficient_α_eV_Å": 0}, "ground_state": {"method": "r²SCAN", "program": "dft", "energy_above_hull_meV_per_atom": 0, "magnetic_order": "none"}, "notes_on_the_results": {"notes": ["Without the coupling, neither edge is a threefold level that lies clear of the other bands, so no split-off energy is given."]}, "run_times": {"this_property": ["r²SCAN+SOC single point with band energies (16 atoms, 45 k-points, with a search for the band edges over many further k-points): 19 s on 16 vCPUs (AMD EPYC)."]}}